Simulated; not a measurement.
{"formula": "RhPt7Cu4", "space_group": "P-3m1", "property": "plasma frequency and Fermi velocity", "method": {"name": "r²SCAN", "program": "The DFT code and BoltzTraP2 26.3.1", "known_error": "In our tests on 28 metals, its plasma frequencies missed the measured ones by 13% in the median and were mostly too high, most of all in the magnets Fe and FeSn, at 1.7 and 2.6 times the measured."}, "notes": ["BoltzTraP2 interpolated the bands from 2754 irreducible k-points. The sums over the Fermi surface are at 300 K, without spin–orbit coupling. The plasma frequency is Drude's, unscreened. All electrons are taken to have one mean free path λ, which isn't calculated. Correlations that make electrons heavier are left out.", "These are the figures of the magnetic order that is given, and can change much with that order.", "The remaining notes are on the crystal's structure and ground state.", "The magnetic orders were compared without spin–orbit coupling, which is strong on Rh, and can change which is lowest.", "r²SCAN can give a metal moments that are too large, or that the real one lacks, and can choose the wrong order."], "values": {"plasma_frequency_eV": 6.58, "rms_fermi_velocity_1e5_m_per_s": 5.03, "resistivity_times_mean_free_path_1e-16_ohm_m2": 6.82, "lowest_plasma_frequency_eV": 4.32, "highest_plasma_frequency_eV": 7.46, "resistivity_times_mean_free_path_along_best_axis_1e-16_ohm_m2": 5.36, "resistivity_times_mean_free_path_along_worst_axis_1e-16_ohm_m2": 14.9, "spin_polarisation_of_current_percent": 6}, "structure": {"cell": {"a": 2.722, "c": 26.304}, "sites": [["Rh", "1a", 0, 0, 0], ["Pt", "1b", 0, 0, 0.5], ["Pt", "2c", 0, 0, 0.2468], ["Pt", "2d", "1/3", "2/3", 0.0863], ["Pt", "2d", "1/3", "2/3", 0.3391], ["Cu", "2d", "1/3", "2/3", 0.5809], ["Cu", "2d", "1/3", "2/3", 0.8332]], "relaxed_in": "r²SCAN", "starting_structure": "a calculated one from the Alexandria database"}, "ground_state": {"method": "r²SCAN", "program": "dft", "energy_above_hull_meV_per_atom": 31, "magnetic_order": "ferromagnetic"}, "notes_on_the_results": {"notes": ["The plasma frequency is 7.46 eV in the ab plane and 4.32 along c, with a root mean square of 6.58.", "The resistivity times λ is 5.36 × 10⁻¹⁶ Ω m² in the ab plane and 14.9 along c, with a harmonic mean of 6.82.", "The mean plasma frequency is 4.79 eV for the majority spin and 4.51 eV for the minority spin, which add in squares. In these sums the two spins have 0.43 and 0.49 states per eV and atom, with root-mean-square velocities of 5.34 and 4.74 × 10⁵ m/s. With one relaxation time, the current's spin polarisation is 6%, in favour of the majority spin."]}, "run_times": {"this_property": ["r²SCAN single point with band energies, 24 runs (12 atoms, 800 k-points, spin-polarised): from 19 s (bands at 61 k-points) to 47 s (bands at 281 k-points) on 16 vCPUs, summing to 14 min.", "BoltzTraP2, band interpolation and Boltzmann transport, 5 runs (12 atoms, 47 bands): from 19 s (61 irreducible k-points) to 77 s (2,754 irreducible k-points) on 4 vCPUs (AMD EPYC), summing to 2.8 min.", "Together these used 4.0 vCPU-hours."]}}